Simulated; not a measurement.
{"formula": "Fe3IrSi4", "space_group": "R3", "property": "plasma frequency and Fermi velocity", "method": {"name": "r²SCAN", "program": "The DFT code and BoltzTraP2 26.3.1", "known_error": "In our tests on 28 metals, its plasma frequencies missed the measured ones by 13% in the median and were mostly too high, most of all in the magnets Fe and FeSn, at 1.7 and 2.6 times the measured."}, "notes": ["BoltzTraP2 interpolated the bands from 1472 irreducible k-points. The sums over the Fermi surface are at 300 K, without spin–orbit coupling, averaged over magnetic domains. The plasma frequency is Drude's, unscreened. All electrons are taken to have one mean free path λ, which isn't calculated. Correlations that make electrons heavier are left out.", "These are the figures of the magnetic order that is given, and can change much with that order.", "The remaining notes are on the crystal's structure and ground state.", "r²SCAN puts the magnetic metals Cr, Fe and Co too low in energy beside many of their compounds, so one that has been made can seem unstable, most of all where that element is among its competing phases.", "r²SCAN can give a metal moments that are too large, or that the real one lacks, and can choose the wrong order."], "caution": "The crystal's structure or ground state is in some doubt; see the notes after the results.", "structure": {"cell": {"a": 6.402, "c": 7.904}, "sites": [["Fe", "9b", 0.0174, 0.254, 0], ["Ir", "3a", 0, 0, 0.5156], ["Si", "3a", 0, 0, 0.2143], ["Si", "9b", 0.1056, 0.7024, 0.4375]], "relaxed_in": "r²SCAN", "starting_structure": "a calculated one from the Materials Project"}, "values": {"plasma_frequency_eV": 1.76, "rms_fermi_velocity_1e5_m_per_s": 1.66, "resistivity_times_mean_free_path_1e-16_ohm_m2": 29.5, "lowest_plasma_frequency_eV": 1.71, "highest_plasma_frequency_eV": 1.79, "resistivity_times_mean_free_path_along_best_axis_1e-16_ohm_m2": 29.3, "resistivity_times_mean_free_path_along_worst_axis_1e-16_ohm_m2": 29.6}, "ground_state": {"method": "r²SCAN", "program": "dft", "energy_above_hull_meV_per_atom": 35, "magnetic_order": "antiferromagnetic", "kind_of_order_is_decided_in_this_method": false}, "notes_on_the_results": {"notes": ["The plasma frequency is 1.79 eV in the ab plane and 1.71 along c, with a root mean square of 1.76. On their own k-mesh, these sums have 0.50 states per eV and atom at the Fermi level.", "The resistivity times λ is 29.6 × 10⁻¹⁶ Ω m² in the ab plane and 29.3 along c, with a harmonic mean of 29.5.", "The remaining notes are on the crystal's structure and ground state.", "The magnetic order is undecided, since the lowest states are too close to rank with confidence.", "In its magnetic order, a distortion strains the crystal by up to 1.1% and shifts atoms by up to 0.04 Å, which is averaged out in the structure that is given."]}, "run_times": {"this_property": ["r²SCAN single point with band energies, 7 runs (16 atoms, 448 k-points, spin-polarised): from 85 s (bands at 196 k-points) to 1.9 min (bands at 320 k-points) on 16 vCPUs (AMD EPYC), summing to 12 min.", "BoltzTraP2, band interpolation and Boltzmann transport, 3 runs (16 atoms, 10 bands): from 7 s (196 irreducible k-points) to 21 s (1,472 irreducible k-points) on 4 vCPUs (AMD EPYC), summing to 36 s.", "Together these used 3.3 vCPU-hours."]}}